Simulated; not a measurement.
{"formula": "Ga2BiSb", "space_group": "I-42d", "property": "Bader charges", "method": {"name": "r²SCAN+rVV10, with Bader's analysis of the density", "program": "our DFT code", "known_error": "In our tests on over 100 crystals, our DFT code's and VASP's mean charges of an element differed by 0.01 e in the median, and by about 0.3 e at most, in perchlorates, where our DFT code's match a calculation with all the electrons."}, "notes": ["A Bader charge is not an oxidation state: in a salt it's usually smaller, and in an alloy it also counts how the atoms share the space.", "Our own script averages the atoms' charges, and gives any maximum of the density on a bond between two like atoms of a non-metal or metalloid to those atoms.", "Electrons between the atoms, as in an electride, count as an atom's unless the density has a maximum there.", "The values leave out spin–orbit coupling."], "caution": "The crystal's structure or ground state is in some doubt; see the notes after the results.", "values": {"mean_charges_e": {"Ga": 0.32, "Bi": -0.28, "Sb": -0.36}, "mean_basin_volumes_Å3": {"Ga": 21.9, "Bi": 38.9, "Sb": 37.0}}, "structure": {"cell": {"a": 6.214, "c": 12.401}, "sites": [["Ga", "8d", 0.2604, 0.25, 0.125], ["Bi", "4a", 0, 0, 0], ["Sb", "4b", 0, 0, 0.5]], "relaxed_in": "r²SCAN+rVV10", "starting_structure": "a calculated one from the Alexandria database"}, "ground_state": {"method": "r²SCAN+rVV10", "program": "our DFT code", "energy_above_hull_meV_per_atom": 6, "magnetic_order": "none"}, "notes_on_the_results": {"notes": ["The remaining notes are on the crystal's structure and ground state.", "The ground state's bands, in r²SCAN+rVV10, touch or overlap only slightly, and that functional can close a real gap."]}, "run_times": {"this_property": ["Our DFT code, r²SCAN+rVV10 single point with Bader charges (8 atoms, 392 k-points): 34 s on 4 vCPUs (AMD EPYC)."]}}